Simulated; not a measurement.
{"formula": "ScTiAl2", "space_group": "P4/mmm", "property": "altermagnetism and spin splitting", "method": {"name": "r²SCAN", "program": "dft", "known_error": "Its classing of a given order agreed with a second analysis for all 137 antiferromagnets in our tests, so it is as sure as the calculated order and structure."}, "notes": ["The remaining notes are on the crystal's structure and ground state.", "r²SCAN can give a metal moments that are too large, or that the real one lacks, and can choose the wrong order."], "structure": {"cell": {"a": 4.097, "c": 4.254}, "sites": [["Sc", "1a", 0, 0, 0], ["Ti", "1c", 0.5, 0.5, 0], ["Al", "2e", 0, 0.5, 0.5]], "relaxed_in": "r²SCAN", "starting_structure": "a calculated one from the Alexandria database"}, "values": {"is_altermagnet": false, "largest_spin_moment_within_a_sphere_μB": 1.16}, "ground_state": {"method": "r²SCAN", "program": "dft", "energy_above_hull_meV_per_atom": 24, "magnetic_order": "antiferromagnetic"}, "notes_on_the_results": {"notes": ["In the calculated order, spins are parallel out to 4.10 Å, and opposed in all of the Ti–Ti pairs at 4.25 Å and in none at 5.79 Å. The real crystal's pattern can be another.", "It isn't an altermagnet, since a translation takes one spin's atoms to the other's, which makes the two spins' bands the same at every k-point. None of the orders that were searched is one."]}}